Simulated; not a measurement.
{"formula": "Sc4InSbO", "space_group": "Cmcm", "property": "magnetic ground state among collinear orders", "method": {"name": "r²SCAN", "program": "dft", "known_error": "On metals with no moment on V to Ni or in an f shell in our tests, it told rightly whether a magnet has a net moment or is an antiferromagnet in 4 of 7, gave moments to 7 of 18 that have no magnetic order, and made weak magnets' moments several times too large. Its competing phases and elements may have used any of our builds. Put on one zero, their energies agreed within 0.13 meV per atom in nine of ten, but about one magnetic run in fifty ended in another state."}, "notes": ["The moments are spins alone, and a site's is that within a sphere whose radius is about 0.4 of its atom's shortest bond.", "A label such as Sc1 counts that element's sites, in the structure's order.", "The values with spin–orbit coupling rest on a further run, with no atom moved and the spins started along c. All the others leave it out.", "The polarisation is averaged over about 0.1 eV."], "caution": "Some of these results are doubtful; see the notes after them.", "structure": {"cell": {"a": 6.077, "b": 15.305, "c": 6.076}, "sites": [["Sc", "4c", 0, 0.0863, 0.25], ["Sc", "4c", 0, 0.4139, 0.25], ["Sc", "8d", 0.25, 0.25, 0], ["In", "4c", 0, 0.6074, 0.25], ["Sb", "4c", 0, 0.8918, 0.25], ["O", "4c", 0, 0.2497, 0.25]], "relaxed_in": "r²SCAN", "starting_structure": "a calculated one from the Alexandria database"}, "values": {"magnetic_order": "ferromagnetic", "kind_of_order_is_decided_in_this_method": true, "net_moment_μB_per_formula_unit": 1.58, "magnetisation_T": 0.13, "site_moments_μB": {"Sc1": 0.28, "Sc2": 0.23, "Sc3": 0.16, "In": -0.04, "Sb": -0.03}, "spin_polarisation_at_fermi_level_percent": 11, "with_spin_orbit": {"sizes_of_spin_moments_μB": {"Sc": {"from": 0.17, "to": 0.29}}, "net_spin_moment_μB_per_formula_unit": 1.65}, "without_it_on_the_same_k_points": {"sizes_of_spin_moments_μB": {"Sc": {"from": 0.17, "to": 0.28}}, "net_spin_moment_μB_per_formula_unit": 1.65}, "list_of_orders": [{"order": "parallel spins", "energy_meV_per_magnetic_atom": 0}, {"order": "spins opposed in all of the Sc2–Sc2 pairs at 4.02 Å and all of the Sc1–Sc2 pairs at 5.01 Å (0.2 μB on only half of the Sc)", "energy_meV_per_magnetic_atom": 8.7}, {"order": "no moments", "energy_meV_per_magnetic_atom": 13.7}]}, "ground_state": {"method": "r²SCAN", "program": "dft", "energy_above_hull_meV_per_atom": 73}, "notes_on_the_results": {"notes": ["By their coarse meshes of k-points, the list's energies can be several meV off.", "The pairs that O bridges at over 140° are Sc–O–Sc at 4.30 Å (180°) and 5.01 Å (180°). DFT often gives a metal weak moments that the real one lacks, so this one's may not be real.", "This is the lowest state found from 22 collinear starts. The list's distances and energies, per Sc, are from rougher runs with fewer k-points, on the structure relaxed from parallel spins. With the two compared states relaxed and with the full k-points, the best other state lies 8.6 meV per Sc higher."]}}